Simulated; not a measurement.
{"material": "amorphous Al₆₄Si₃₆ oxynitride with 47% N", "family": "silicate glasses and oxynitrides", "design": {"base": "Al", "second": "Si", "second_percent": 36, "third": null, "third_percent": 0, "fourth": null, "fourth_percent": 0, "nitrogen": 47}, "nominal_atomic_percent": {"Al": 27.11, "N": 27.09, "O": 30.55, "Si": 15.25}, "method": "One cell of this glass, which learned potentials quenched from the melt and DFT then relaxed. One cell's values scatter about the glass's. Springs kept the hot anions from pairing. So fast a quench leaves more disorder than a real glass has, and the composition may really crystallise or unmix. VASP then calculated the cells in r²SCAN+rVV10 at one k-point, without spin. A cell counts as relaxed if no force is over 0.15 eV/Å. A learned potential proposes how the ions follow a strain or a field, and directions in which it slides are pinned. That can leave one cell's modulus a fifth too high. The moduli are Voigt's averages, an upper bound. Neighbours are counted within 1.32 times the cation's usual distance to its three nearest anions, and their means are over the cations. The mean bond length averages each kind of bond's median. The formation energy is from the elements' crystals and molecules, whose runs had their own cutoff and k-meshes, with no correction. The electrons' responses are plain r²SCAN's. The spectrum is of independent electrons on a finer mesh, with the empty bands raised by HSE06's shift. Tauc's line is fitted where α is 30,000 to 200,000 per cm, and no gap is given where it ends well below the cells' lowest transitions. The index is at 633 nm, from ε∞ in a finite field, with that spectrum's dispersion.", "check_against_measurements": {"summary": "Against measurements on dense films and bulk glasses of oxides and oxynitrides, this method's mean error, and its root-mean-square error in a change, were: density 1% low and 5% (45 cases); Young's modulus 18% low and 21% (29 cases); index 1% high and 3% (34 cases); dielectric constant κ 3% low and 37% (76 cases); Tauc gap 13% low and 23% (31 cases, and 1 with no value). Over amorphous materials of all sorts, they were 1% high and 2% for 50 bond lengths, and 1% high and 13% for 53 coordination numbers. No formation energy or thermal conductivity was compared.", "properties": {"density": {"bar": "met", "least_change_taken_as_resolved": "12%"}, "Young's modulus": {"bar": "missed, with an error in a change of 21% (23% among films), against a bar of 11% and 64% for predicting no change", "least_change_taken_as_resolved": "26%"}, "refractive index": {"bar": "missed, with an error in a change of 4.1% among films, against a bar of 3.5% and 19% for predicting no change", "least_change_taken_as_resolved": "7%"}, "dielectric constant κ": {"bar": "missed, with an error in a change of 37% (45% among films), against a bar of 15% and 90% for predicting no change", "least_change_taken_as_resolved": "45%"}, "Tauc gap": {"bar": "missed, with an error in a change of 23%, against a bar of 9% and 39% for predicting no change", "least_change_taken_as_resolved": "26%"}, "mean bond length": {"bar": "missed, with an error in a change of 2.7% among films, against a bar of 2% and 22% for predicting no change", "least_change_taken_as_resolved": "4%"}, "mean coordination number": {"bar": "missed, with an error in a change of 13% (15% among films), against a bar of 10% and 69% for predicting no change", "least_change_taken_as_resolved": "17%"}}}, "atoms_in_the_cell": {"Al": 27, "N": 27, "O": 30, "Si": 15}, "density_g_per_cm3": 3.002, "youngs_modulus_gpa": 184.173, "mean_coordination": 4.167, "mean_bond_length_angstrom": 1.797, "formation_energy_ev_per_atom": -2.169, "static_dielectric_constant": 8.793, "refractive_index": 1.837, "tauc_gap_ev": 5.098, "bulk_modulus_gpa": 132.013, "shear_modulus_gpa": 72.653, "electronic_dielectric_constant": 3.298, "hse06_gap_between_levels_at_gamma_ev": 4.352, "failures": [], "structure_from_the_learned_potential": {"cubic_cell_side_angstrom": 10.351, "positions_angstrom": {"Al": [[8.175, 9.922, 3.311], [5.395, 8.48, 3.544], [0.228, 9.953, 5.18], [9.525, 4.937, 4.738], [9.148, 4.015, 7.819], [1.477, 5.652, 9.811], [4.606, 5.498, 4.533], [4.134, 7.828, 0.255], [9.185, 0.681, 7.707], [5.717, 0.936, 3.716], [0.038, 7.585, 3.771], [7.86, 2.653, 9.669], [1.96, 5.988, 2.223], [8.551, 2.101, 5.17], [6.548, 5.75, 8.67], [7.145, 6.255, 0.856], [7.575, 8.741, 8.861], [2.095, 0.289, 9.987], [1.236, 1.772, 3.864], [7.005, 4.346, 6.069], [6.858, 9.92, 6.102], [4.968, 10.187, 8.744], [1.966, 2.938, 1.081], [3.207, 2.64, 9.05], [2.922, 8.535, 7.747], [1.123, 8.524, 0.952], [0.066, 8.732, 8.401]], "N": [[1.062, 4.562, 1.238], [5.26, 8.678, 1.605], [6.393, 9.836, 9.687], [9.641, 9.19, 3.868], [3.89, 9.582, 3.588], [2.831, 9.337, 0.802], [3.001, 4.64, 8.931], [9.858, 7.325, 7.253], [9.072, 9.846, 9.139], [8.746, 3.755, 6.004], [3.866, 3.353, 0.628], [5.475, 7.037, 4.556], [7.966, 9.888, 1.522], [8.496, 6.614, 4.859], [8.813, 5.426, 0.836], [8.882, 3.967, 3.168], [6.393, 4.694, 4.278], [7.802, 7.021, 9.523], [5.194, 0.9, 1.786], [5.553, 5.807, 10.323], [0.404, 7.332, 9.997], [0.787, 5.28, 5.722], [7.372, 8.506, 7.036], [6.58, 9.731, 4.254], [2.342, 6.841, 7.435], [7.173, 1.981, 3.933], [3.031, 6.313, 0.674]], "O": [[10.188, 5.096, 8.868], [3.503, 9.419, 6.366], [0.365, 10.142, 0.751], [5.06, 5.846, 7.652], [1.843, 0.376, 4.819], [7.629, 4.222, 8.838], [1.704, 9.437, 8.685], [8.838, 1.784, 0.48], [3.519, 4.871, 5.945], [10.029, 1.39, 4.576], [0.146, 5.787, 3.25], [1.293, 7.654, 2.441], [7.433, 5.831, 7.033], [3.54, 2.365, 7.337], [1.863, 1.727, 2.281], [1.682, 2.073, 9.877], [2.945, 5.411, 3.687], [6.314, 3.478, 1.855], [5.556, 0.512, 7.158], [6.157, 2.292, 9.929], [7.134, 6.837, 2.495], [1.929, 3.146, 4.595], [4.412, 1.289, 5.051], [4.25, 8.501, 8.89], [5.912, 3.092, 6.521], [1.104, 7.911, 5.21], [0.047, 10.06, 6.91], [8.054, 0.858, 6.352], [3.74, 0.89, 9.387], [9.128, 2.309, 8.352]], "Si": [[6.372, 9.883, 0.972], [9.815, 4.792, 1.997], [5.345, 2.495, 0.951], [7.236, 3.495, 3.21], [0.918, 6.815, 6.439], [8.303, 7.196, 6.51], [4.858, 1.925, 6.587], [9.359, 6.306, 9.818], [3.352, 10.231, 5.015], [9.139, 0.191, 0.402], [3.949, 9.878, 1.93], [6.98, 6.377, 4.033], [3.501, 5.566, 7.538], [4.044, 5.03, 0.052], [2.132, 4.632, 5.004]]}}, "structure_relaxed_by_dft": {"cubic_cell_side_angstrom": 10.356, "positions_angstrom": {"Al": [[8.192, 9.474, 3.282], [5.329, 8.496, 3.537], [0.131, 10.182, 5.184], [9.446, 5.008, 4.78], [9.1, 4.063, 7.849], [1.598, 5.972, 9.361], [4.548, 5.526, 4.498], [4.188, 7.786, 0.234], [9.166, 0.735, 7.722], [5.761, 0.92, 3.698], [0.356, 7.631, 3.773], [7.859, 2.659, 9.724], [1.977, 5.89, 2.107], [8.529, 2.156, 5.12], [6.578, 5.772, 8.729], [7.173, 6.275, 0.897], [7.579, 8.755, 8.892], [2.116, 0.281, 9.956], [1.297, 1.786, 3.814], [6.952, 4.384, 6.101], [6.878, 9.93, 6.092], [4.985, 10.183, 8.725], [1.963, 2.882, 1.106], [3.186, 2.611, 9.008], [2.936, 8.522, 7.742], [1.159, 8.527, 0.91], [0.055, 8.793, 8.356]], "N": [[1.029, 4.383, 1.542], [5.231, 8.686, 1.612], [6.395, 9.854, 9.706], [9.758, 9.12, 3.949], [3.845, 9.604, 3.573], [2.846, 9.34, 0.755], [3.075, 4.569, 8.859], [9.899, 7.39, 7.18], [9.07, 9.88, 9.138], [8.693, 3.774, 6.038], [3.852, 3.351, 0.635], [5.386, 7.077, 4.566], [7.983, 9.783, 1.523], [8.353, 6.608, 4.936], [8.872, 5.487, 0.912], [8.792, 4.025, 3.24], [6.297, 4.733, 4.301], [7.829, 7.043, 9.578], [5.218, 0.896, 1.776], [5.53, 5.859, 0.002], [0.408, 7.409, 9.939], [0.76, 5.2, 5.771], [7.363, 8.524, 7.07], [6.61, 9.69, 4.228], [2.301, 6.755, 7.613], [7.071, 2.074, 4.015], [2.968, 6.287, 0.521]], "O": [[10.218, 5.165, 8.852], [3.507, 9.386, 6.353], [0.355, 10.118, 0.765], [5.114, 5.859, 7.63], [1.821, 0.402, 4.848], [7.643, 4.252, 8.958], [1.716, 9.438, 8.648], [8.798, 1.747, 0.529], [3.489, 4.927, 5.916], [10.044, 1.489, 4.506], [0.044, 5.888, 3.342], [1.416, 7.59, 2.352], [7.502, 5.818, 7.145], [3.479, 2.301, 7.286], [2.01, 1.596, 2.264], [1.681, 2.048, 9.878], [2.919, 5.414, 3.648], [6.291, 3.516, 1.86], [5.578, 0.513, 7.144], [6.151, 2.307, 9.939], [7.111, 6.896, 2.538], [2.032, 3.125, 4.565], [4.422, 1.251, 5.044], [4.27, 8.487, 8.876], [5.852, 3.135, 6.589], [1.397, 7.726, 5.208], [0.043, 10.144, 6.916], [8.099, 0.857, 6.299], [3.757, 0.885, 9.363], [9.106, 2.345, 8.39]], "Si": [[6.369, 9.875, 0.985], [9.812, 4.803, 2.113], [5.337, 2.507, 0.958], [7.153, 3.546, 3.257], [0.934, 6.759, 6.437], [8.291, 7.211, 6.545], [4.843, 1.918, 6.571], [9.402, 6.328, 9.888], [3.327, 10.229, 5.015], [9.136, 0.162, 0.424], [3.918, 9.906, 1.916], [6.898, 6.407, 4.078], [3.573, 5.508, 7.511], [4.035, 5.002, 0.006], [2.096, 4.629, 4.963]]}}, "run_times": ["melt and quench on the learned potential PET-MAD-S 1.6 (with VASP's single points, to correct its pressure), 6 runs (97 to 99 atoms): 4,805 to 7,198 s each on 4 vCPUs (AMD EPYC).", "r²SCAN+rVV10 relaxation in VASP, 6 runs (97 to 99 atoms): 236 to 407 s each on 16 vCPUs (AMD EPYC, Intel Xeon).", "r²SCAN response to a field in VASP, 4 runs (97 to 99 atoms): 511 to 791 s each on 16 vCPUs (AMD EPYC, Intel Xeon).", "r²SCAN+rVV10 force constants in VASP, 4 runs (97 to 99 atoms): 330 to 477 s each on 16 vCPUs (AMD EPYC, Intel Xeon).", "r²SCAN+rVV10 elastic constants in VASP, 6 runs (97 to 99 atoms): 501 to 1,346 s each on 16 vCPUs (AMD EPYC, Intel Xeon).", "HSE06 levels in VASP, 4 runs (97 to 99 atoms): 76 to 128 s each on 16 vCPUs (AMD EPYC).", "r²SCAN optical spectrum in VASP, 4 runs (97 to 99 atoms): 326 to 421 s each on 16 vCPUs (AMD EPYC)."]}